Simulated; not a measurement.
{"formula": "Sr2SnSe4", "space_group": "Ama2", "property": "orbital make-up of the electronic states", "method": {"name": "r²SCAN+rVV10, with Löwdin's projections of the states", "program": "our DFT code", "known_error": "In our tests on 61 crystals, our DFT code and VASP agreed within 0.05 eV on a centre and 1 point on a share nine times in ten, but another choice of orbitals often changes a share by 10 to 60% of itself, and typically moves a centre by 0.1 eV, or by 0.3 for an early metal's d and 0.7 for a metal's p."}, "notes": ["Our DFT code projects the states on free atoms' orbitals, made orthogonal by Löwdin's method, and our own script averages over energy, so counts and shares are approximate.", "A shell's centre is the mean energy of the middle 80% of its filled states, over all its element's atoms, and its marks are the means around their 10% and 90% points. Its count includes its share of the bonds, so a formally empty shell has one too.", "Energies are from the valence-band top, and states are counted down to −17 eV. A shell may have gaps between its marks, so its centre is a mean and needn't be a level. Weight in a distant band can pull a mark far out, and the centre too.", "The shares of the highest filled and the lowest empty state are means over any states that are degenerate with them. Those within 0.3 eV can differ, since a flatter band nearby can outweigh that state.", "The rest of the states lies in shells that aren't named, such as most elements' outer s, or in no orbital, as between the atoms. At the lowest empty state it is so large that the named shells are a poor description. Most metals' empty p shells aren't projected on, so their neighbours' counts and shares take in part of that weight.", "The empty d shell of Sr is projected on for the shares, and not for the counts.", "The d shell of Sr is wide enough to take in part of the neighbours' states, so its weight in the filled states can be too high.", "These states are calculated without spin–orbit coupling, which would split Se 4p and Sn 5p.", "The remaining notes are on the crystal's structure and ground state.", "The gap in r²SCAN+rVV10 is typically 20 to 30% too narrow, by our tests."], "caution": "The crystal's structure or ground state is in some doubt; see the notes after the results.", "structure": {"cell": {"a": 10.462, "b": 10.672, "c": 7.55}, "sites": [["Sr", "4a", 0, 0, 0], ["Sr", "4b", 0.25, 0.1947, 0.4573], ["Sn", "4b", 0.25, 0.2762, 0.9722], ["Se", "4b", 0.25, 0.0655, 0.8095], ["Se", "4b", 0.25, 0.441, 0.7324], ["Se", "8c", 0.052, 0.2753, 0.1654]], "relaxed_in": "r²SCAN+rVV10", "starting_structure": "a calculated one, made by putting other elements into a structure from the Materials Project or the Crystallography Open Database and relaxing it with the learned potential PET-OMat"}, "values": {"filled_shells": {"Sn 5s": {"electrons_per_atom": 1.3, "centre_eV": -7.57, "lower_mark_eV": -12.6, "upper_mark_eV": -5.6}, "Sn 5p": {"electrons_per_atom": 2.1, "centre_eV": null, "lower_mark_eV": null, "upper_mark_eV": -1.6}, "Se 4p": {"electrons_per_atom": 5.0, "centre_eV": -1.49, "lower_mark_eV": -3.7, "upper_mark_eV": -0.3}}, "shares_within_0.3_eV_of_the_valence_band_top_percent": {"Se 4p": 91, "Sr 4d": 6, "Sn 5p": 1, "the rest": 2}, "shares_within_0.3_eV_of_the_conduction_band_bottom_percent": {"Se 4p": 46, "Sn 5s": 31, "Sr 4d": 12, "Sn 5p": 1, "the rest": 10}, "shares_of_the_highest_filled_state_percent": {"Se 4p": 93, "Sr 4d": 4, "the rest": 2}, "shares_of_the_lowest_empty_state_percent": {"Se 4p": 33, "Sn 5s": 18, "Sr 4d": 4, "the rest": 45}}, "ground_state": {"method": "r²SCAN+rVV10", "program": "our DFT code", "energy_above_hull_meV_per_atom": 13, "magnetic_order": "none"}, "notes_on_the_results": {"notes": ["Part of Sn 5p lies far down, among the s bands, which pull its lower mark down to −11.8 eV, and can pull its centre too, which comes out at −4.78 eV, so neither is given as a value.", "The remaining notes are on the crystal's structure and ground state.", "Learned potentials relaxed some other structures of this formula and put them higher, and DFT didn't calculate them, so one may still be lower."]}, "run_times": {"this_property": ["Our DFT code, r²SCAN+rVV10 single point with density of states, 2 runs (14 atoms, 48 k-points, 486-point k-mesh for the density of states): 96 s to 2.4 min each on 16 vCPUs (Intel Xeon).", "Of these, the runs added for the analysis of the shells (methods run: r²SCAN+rVV10) used 26 vCPU-minutes.", "Of these, the runs added for the analysis of the band edges (methods run: r²SCAN+rVV10) used 38 vCPU-minutes.", "A calculation may also rest on runs that weren't added for it."]}}